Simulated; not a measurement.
{"fragment": "SiCl2", "formula": "SiCl2", "covered_by": "O*, 12 in the cell, or 10.2 a nm²", "face": "CoSi(100)", "about": "Part of a network of reactions for the thermal atomic layer deposition of CoSi on itself. The slab was cut from the crystal at rev-vdW-DF2's lattice (a = 4.419 Å), and is 7.5 Å thick, with its lowest 50% of atoms held and Co and Si outermost. In rev-vdW-DF2 it had the lowest surface energy, by only 1 to 3%, of 29 endings of 6 low-index faces that aren't polar, each in its smallest cell, at chemical potentials midway between those of the film's equilibria with its two neighbouring solids. In rev-vdW-DF2's tests of this slab with Cl, CO and an adatom, a finer k-mesh than the energies' moved an energy of adsorption by up to 0.008 eV (0.5%), a wider cell (where the site was the same) by 0.005 eV (0.3%), and more held layers by 0.01 eV (0.7%), where the percentages are of those energies' mean size. The clean slab has no moment in rev-vdW-DF2, but r²SCAN+rVV10 has a magnetic state that is 20 meV an atom lower, which isn't used.", "method": "Plane-wave PAW DFT in our DFT code. rev-vdW-DF2 made the structures and vibrations, from starts that learned potentials proposed, and r²SCAN+rVV10, optB88-vdW and RPBE are single points on those structures. optB88-vdW is close kin to rev-vdW-DF2, so their agreement shows little. RPBE has no dispersion, so it binds large fragments too weakly, to the slab and to each other. A star marks what is adsorbed. Energies are electronic, with no zero-point energy unless they say so. PET-MAD ran with D3 dispersion. The slab is Co48Si48, with its lowest 48 atoms held, in a cell of 1.17 nm² by 22.5 Å, with a dipole correction. Its k-mesh is 2×2 shifted for structures and 3×3 for energies, which are extrapolated from a Gaussian smearing of 0.2 eV. Each energy had a search for lower electronic states. rev-vdW-DF2's also tested for a magnet, and the other methods have spin only where it found one. In a bond or a structure the slab's atoms are marked (s) and the layer's (l), and z is from the slab's highest atom under the layer alone. Atoms count as bonded within 1.22 times the sum of their covalent radii plus 0.1 Å, and hollows of different stacking aren't told apart. Wavenumbers are with the slab held still, so by the reduced mass the stretch of a bond to one of its atoms is too low, by up to about half where that atom is much the lighter. The layer is held still too, so the stretch of a heavy atom's bond to one of its light atoms can be several times too low. The layer's copies are spectators, and whatever the equation names is added to them. Every structure has that same count, which stay whole on the slab but are arranged anew, and its energy is taken against the layer alone, as its own search arranged it, which needn't be the lowest way. What is added can squeeze the spectators into the rest of a small cell, which can cost more than on a wide face at this coverage. Only a metal atom that is added, bare or in a complex, may bond to spectators, and not if one of its ligands is their like. Any other bond to one counts as another species, and so as another step. Whether such a layer would form, or last at a process's temperature, isn't tested here.", "the_layer_alone_in_rev-vdW-DF2": {"copies_by_their_bonds": {"O to 1 Co and 2 Si": 6, "O to 2 Co and 1 Si": 4, "O to 2 Si": 1, "O to 1 Co and 1 Si": 1}, "copies_under_a_slab_atom": 1, "it_rebuilds_the_face": "It moves atoms of the slab by up to about 1.8 Å."}, "known_errors": ["Against 9 binding energies of H, O and small molecules on Ru, Rh and Ir, derived from measurements, the mean absolute error was 0.33 eV (29% of the mean size) in rev-vdW-DF2, 0.49 (43%) in r²SCAN+rVV10, 0.33 (29%) in optB88-vdW and 0.29 (25%) in RPBE. In rev-vdW-DF2, all of them were too strong. RPBE's error is mostly that of NH₃ and two alkanes, which it binds too weakly or not at all. In rev-vdW-DF2, 7 differences between them of over 0.2 eV (0.61 on average) were 25% off, and 100% had the right sign. So rev-vdW-DF2 missed our pass mark (0.2 eV and 25%, with differences under 50% off and 85% right in sign). Trends between faces are barely tested. No measured case had a halogen, a precursor or a large ligand, or was on Mo or a compound.", "That check is of clean faces. Among spectators only two values were checked, water's binding among O on Ru and CO's barrier to burning among O on Rh (with 0.44 of a layer, against the measured 0.5), and the mean absolute error was 0.18 eV (20% of the mean size) in rev-vdW-DF2, 0.33 (37%) in r²SCAN+rVV10, 0.18 (21%) in optB88-vdW and 0.27 (30%) in RPBE. These are too few for a pass.", "A lower arrangement may exist. A fragment that is no step's reactant has seldom had such a start.", "Of 161 random states and tops on covered faces, a search twice as long from another seed found one lower by over 0.1 eV for 29 (18%), by 1.12 eV at most, and only a higher one for 25. It found one for 1 of the 2 that had none.", "In 14 random cases with no spin in the narrower cells, VASP's r²SCAN+rVV10 gave the saddles' heights over their two ends within 0.008 eV of this program's on average (1.0% of their mean size), and 0.04 eV at worst."], "search": "The learned potential PET-MAD relaxed 56 starts, and then 48 changes to the lowest. Some were set aside, as it bonded to a spectator (15 starts); it broke up (3 starts). Another learned potential relaxed the lowest again. DFT relaxed 5 of the proposed structures. The given state is from one that was taken from the path of a step.", "reaction": "SiCl2(g) → SiCl2*", "its_energy_eV": {"covered": {"rev-vdW-DF2": -2.31, "r²SCAN+rVV10": -2.75, "optB88-vdW": -2.28, "RPBE": -1.18, "range": "1.57 eV, 74% of their mean size (0.47 eV without RPBE)", "signs": "agree"}, "clean": {"rev-vdW-DF2": -2.42, "r²SCAN+rVV10": -2.89, "optB88-vdW": -2.29, "RPBE": -1.55}}, "rise_from_the_clean_face_eV": {"rev-vdW-DF2": 0.11, "optB88-vdW": 0.01, "RPBE": 0.37, "range": "0.36 eV, 220% of their mean size (0.10 eV without RPBE)", "signs": "too near zero to tell"}, "in_rev-vdW-DF2": {"bonded": "Cl to 1 Si; Si to 3 Co and 1 Si", "bonded_on_the_clean_face": "Cl to 1 Co; Si to 2 Co and 1 Si", "bonds_to_the_slab_Å": {"Cl1–Si(s)": [2.26], "Si2–Co(s)": [2.17, 2.27, 2.72], "Si2–Si(s)": [2.84]}, "own_bonds_Å": {"Cl1–Si2": 2.42, "Si2–Cl3": 2.07}, "bader_charge_e": -0.07, "bader_charges_e": {"Cl1": -0.65, "Si2": 1.25, "Cl3": -0.67}, "work_function_eV": {"the_layer_alone": 5.96, "with_it": 5.83}, "moment_of_the_cell_μB": {"the_layer_alone": 3.89, "with_it": 4.91}, "sum_of_the_atoms_moments_without_their_signs_μB": {"about": "Some moments are opposed, so a change in the cell's moment may be one of their order.", "the_layer_alone": 6.4, "with_it": 6.4}, "to_the_nearest_spectators_Å": ["Cl1–O(l) 2.85", "Si2–O(l) 3.02", "Si2–O(l) 3.37"], "structure_Å": "Cl1 0.00 0.00 0.50; Si2 -1.60 -1.65 -0.27; Cl3 -1.39 -2.64 1.53; Si(s) 0.72 0.50 -1.59; Co(s) -1.34 -1.61 -2.43; Si(s) -3.68 -3.45 -0.96; Co(s) -0.57 -3.88 -1.43; Co(s) -3.56 -1.20 -1.33; O(l) -1.95 1.60 -0.85; O(l) -2.33 -4.53 -0.80; O(l) -4.43 -3.28 0.54"}, "doubts": ["Some of these results are doubtful; see the notes after them."], "notes_on_the_results": {"doubts": ["SiCl2*, with the layer, moves an atom of the slab by about 2.31 Å, so it doesn't simply lie on the face as that was cut.", "SiCl2* has a moment, but r²SCAN+rVV10 would make the whole slab a magnet. So that method ran without spin, and its energy includes rev-vdW-DF2's change with spin, of -0.18 eV.", "The layer alone has a moment, but r²SCAN+rVV10 would make the whole slab a magnet. So that method ran without spin, and its energy includes rev-vdW-DF2's change with spin, of -0.13 eV."]}, "run_times": ["a search for a fragment's layers with the learned potential PET-MAD (124 atoms): 7,190 s on 16 vCPUs (AMD EPYC).", "anneals by molecular dynamics, and relaxations with a learned potential, and not DFT (108 atoms): 140 s on one shared H100.", "relaxations with a learned potential, and not DFT, 2 runs (108 to 111 atoms): 2 to 3 s each on one shared H100.", "rev-vdW-DF2 relaxation of a slab in our DFT code, 12 runs (108 to 111 atoms): 75 to 2,161 s each on 16 vCPUs (AMD EPYC, Intel Xeon).", "rev-vdW-DF2 single point on a slab in our DFT code, with a search for lower electronic states, 7 runs (108 to 111 atoms): 57 to 2,547 s each on 16 vCPUs (AMD EPYC, Intel Xeon).", "a search for a fragment's poses with the learned potential PET-MAD (99 atoms): 588 s on 16 vCPUs (AMD EPYC).", "a search for a fragment's poses among spectators with the learned potential PET-MAD (111 atoms): 812 s on 16 vCPUs (Intel Xeon).", "rev-vdW-DF2 single point on a slab in our DFT code, with a search for lower electronic states, 3 runs (108 to 111 atoms): 590 to 1,246 s each on 32 vCPUs (AMD EPYC, Intel Xeon).", "r²SCAN+rVV10 single point on a slab in our DFT code, with a search for lower electronic states, 3 runs (108 to 111 atoms): 164 to 447 s each on 16 vCPUs (AMD EPYC, Intel Xeon).", "optB88-vdW single point on a slab in our DFT code, with a search for lower electronic states, 3 runs (108 to 111 atoms): 412 to 971 s each on 32 vCPUs (AMD EPYC).", "RPBE single point on a slab in our DFT code, with a search for lower electronic states, 3 runs (108 to 111 atoms): 536 to 722 s each on 32 vCPUs (AMD EPYC, Intel Xeon).", "rev-vdW-DF2 force constants of an adsorbate by finite differences in our DFT code (111 atoms): 741 s on 16 vCPUs (Intel Xeon)."]}